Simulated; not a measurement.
{"formula": "SrHfS3", "space_group": "Pnma", "property": "large polarons", "method": {"name": "r²SCAN, by Fröhlich's model and Feynman's solution of it, from the band masses, the Born charges and the vibrations at Γ", "program": "dft", "known_error": "In our tests on six simple semiconductors and halides, the electrons' coupling lay within 20% of the value that follows from measurements in five (listed by Devreese, arXiv:cond-mat/0004497) and was half of it in CuCl (whose measured phonon we took from memory), and holes, edges of d or f bands and compounds of Pb, Bi or Po weren't tested."}, "notes": ["Spin–orbit coupling is left out. Where an edge is made of the levels of Hf, other than s levels, it can change that carrier's mass severalfold, and the other values change with the mass.", "Masses are in electron masses, at the polar phonons' energy from each band edge, and α is the Fröhlich coupling. The model leaves out short-range forces, which can trap a carrier whatever its α.", "Here k is in the reciprocal vectors of the cell that is given.", "The remaining notes are on the crystal's structure and ground state.", "The gap in r²SCAN is typically 20 to 30% too narrow, by our tests.", "With spin–orbit coupling a gap in r²SCAN is usually too narrow, so it needn't be nearer the real one than the gap without."], "caution": "The crystal's structure or ground state is in some doubt; see the notes after the results.", "structure": {"cell": {"a": 7.088, "b": 9.746, "c": 6.741}, "sites": [["Sr", "4c", 0.0768, 0.25, 0.4768], ["Hf", "4a", 0, 0, 0], ["S", "4c", 0.4823, 0.25, 0.5941], ["S", "8d", 0.1981, 0.548, 0.694]], "relaxed_in": "r²SCAN", "starting_structure": "a calculated one from the Materials Project"}, "values": {"electron_frohlich_coupling": 1.48, "electron_polaron_binding_meV": 54, "electron_polaron_mass_m_e": 0.56, "hole_frohlich_coupling": 1.59, "hole_polaron_binding_meV": 58, "hole_polaron_mass_m_e": 0.7, "mean_longitudinal_polar_phonon_meV": 36}, "ground_state": {"method": "r²SCAN", "program": "dft", "energy_above_hull_meV_per_atom": 7, "magnetic_order": "none"}, "notes_on_the_results": {"notes": ["ε∞ is 7.33 and ε₀ is 38.2, and 1/ε∞ − 1/ε₀, as a mean over directions, is 0.110. The longitudinal polar modes that screen most lie between 19 and 47 meV.", "Electrons, at Γ: the conductivity mass is 0.42, and α uses ⟨√m⟩² = 0.45, over 2 bands. Summed over the polar modes, α is 1.48, and with a mean phonon of 36 meV the length √(ħ/2mω) is 15.4 Å. The polaron is bound by 53.8 meV, and its mass is 0.56. By direction and band, the masses run from about 0.28 to 0.95 or more, so one mass stands for them only roughly. Another valley at the zone-boundary point k = (0.5, 0, 0.5), 0.07 eV further from the gap, is left out.", "Holes, at Γ: the conductivity mass is 0.50, and α uses ⟨√m⟩² = 0.52, over 3 bands. Summed over the polar modes, α is 1.59, and with a mean phonon of 36 meV the length √(ħ/2mω) is 14.4 Å. The polaron is bound by 57.8 meV, and its mass is 0.70. The bands' mixing, which is left out, would make the polaron heavier. By direction and band, the masses run from about 0.21 to 0.88 or more, so one mass stands for them only roughly.", "The remaining notes are on the crystal's structure and ground state.", "The crystal lies 7 meV per atom above another structure of this formula, one from OQMD in space group Pnma too but with its atoms arranged differently."]}, "run_times": {"this_property": ["r²SCAN DFPT Γ-point phonons, permittivity and Born charges with their ground state (20 atoms, 36 k-points, further k-points of its own for the field's response): 3.1 min on 16 vCPUs (AMD EPYC).", "r²SCAN single point with band energies (20 atoms, 24 k-points, bands at 56 k-points): 17 s on 16 vCPUs (AMD EPYC).", "r²SCAN single point with band energies, 3 runs (20 atoms, 24 k-points): from 13 s (bands at 1 k-point) to 20 s (bands at 4 k-points) on 4 vCPUs (AMD EPYC), summing to 48 s.", "Together these used 57 vCPU-minutes."]}}